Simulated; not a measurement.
{"formula": "Rb2MnO3", "space_group": "Cmcm", "property": "relaxed structure and formation energy", "method": {"name": "r²SCAN+U (U = 1.7 eV on Mn)", "program": "dft", "known_error": "On oxides and halides with a U in our tests, it missed measured formation enthalpies by 0.03 eV per atom and volumes by 1% on average. Its competing phases and elements may have used any of our builds. Put on one zero, their energies agreed within 0.13 meV per atom in nine of ten, but about one magnetic run in fifty ended in another state."}, "notes": ["A learned potential took the relaxation's first steps, and DFT finished it. No distortion of lower symmetry was looked for, except any that an order of spins or orbitals brings, so the crystal may be unstable against one.", "The hull is built from a list of measured and predicted phases of these elements, in the same method. Most of those were relaxed by a learned potential and then loosely by DFT, which in a few left the potential's cell as it was.", "The energies of the metals with a U, and of O₂, F₂ and Cl₂, each have a shift that is fitted to measured formation enthalpies.", "A label such as O1 counts that element's sites, in the structure's order.", "The formation energy is relative to bcc Rb, Mn's fitted energy and O₂'s fitted energy.", "Our list of phases has no other structure of this formula, so none was compared.", "In our tests on oxides, the gap in r²SCAN with a U missed measured ones by 0.5 eV on average, and was about as often too wide as too narrow.", "r²SCAN+U can choose the wrong magnetic order, or give one to a crystal that really has none."], "structure": {"cell": {"a": 10.313, "b": 7.196, "c": 5.425}, "sites": [["Rb", "8g", 0.1621, 0.1481, 0.25], ["Mn", "4c", 0, 0.5642, 0.25], ["O", "4c", 0, 0.8085, 0.25], ["O", "8e", 0.3799, 0, 0]], "relaxed_in": "r²SCAN+U (U = 1.7 eV on Mn)", "before_relaxation": {"source": "a calculated one from the Alexandria database", "space_group": "Cmcm", "cell": {"a": 10.496, "b": 7.312, "c": 5.529}, "sites": [["Rb", "8g", 0.1623, 0.1481, 0.25], ["Mn", "4c", 0, 0.5633, 0.25], ["O", "4c", 0, 0.8101, 0.25], ["O", "8e", 0.3794, 0, 0]]}}, "values": {"formation_energy_eV_per_atom": -1.799, "energy_above_hull_meV_per_atom": 39, "band_gap_eV": 1.55, "gap_is_direct": false, "least_direct_gap_eV": 1.6, "density_g_per_cm3": 4.52, "volume_Å3_per_atom": 16.78, "magnetic_order": "antiferromagnetic", "kind_of_order_is_decided_in_this_method": true, "net_moment_μB_per_formula_unit": 0.0, "dimensions_of_bonding": 3, "is_polar": false, "nearest_neighbours_Å": {"Mn–O": 1.76, "Rb–O": 2.83}, "neighbours": {"Rb": "7 O at 2.83 to 3.20 Å [1 more O at 3.67 Å]", "Mn": "5 O (1 at 1.76 and 4 at 1.89 Å) [MnO₅ square pyramid]", "O1": "1 Mn at 1.76 Å and 6 Rb (2 at 2.96 and 4 at 3.20 Å)", "O2": "2 Mn at 1.89 Å (98° apart) and 4 Rb (2 at 2.83 and 2 at 2.91 Å)"}, "shortest_distances_of_other_pairs_Å": {"Mn–Mn": 2.87, "Rb–Rb": 3.34, "Rb–Mn": 3.43}, "lowest_mixture_of_other_formulas": [{"formula": "Rb3MnO4", "space_group": "Pnma", "share_of_atoms": 0.667, "formation_energy_eV_per_atom": -1.792, "structure_is_by_analogy": true}, {"formula": "RbMnO2", "space_group": "P-1", "share_of_atoms": 0.333, "formation_energy_eV_per_atom": -1.931, "structure_is_from": "the Materials Project"}], "energy_above_that_mixture_meV_per_atom": 39}, "notes_on_the_results": {"notes": ["Through its 5 O, Mn shares edges with 2 Mn. That count leaves out Rb.", "The relaxed crystal is itself among the listed phases, one built by analogy with a form of Rb₂CoO₃.", "Occupations of the d shells' natural orbitals, out of 1 for each spin, with U = 1.7 eV on Mn: Mn, majority 0.99 × 3, 0.49, 0.46 and minority 0.32, 0.30, 0.20 × 2, 0.11.", "The band gap is indirect, from a point near k = (0, 0.33, 0) to the zone-boundary point k = (1, 0, 0). The least direct gap lies at a point near k = (0.04, 0.53, 0). Here k is in the reciprocal axes of the conventional cell."]}, "run_times": {"relaxation_and_ground_state": ["The learned potential PET-OMat, first guess at the structure, which DFT may not use (12 atoms): 11 s on 4 vCPUs (Intel Xeon).", "r²SCAN+U single point, 10 runs: from 7 s (12 atoms, 75 k-points, light settings) to 33 s (12 atoms, 192 k-points, spin-polarised) on 4 vCPUs (Intel Xeon), summing to 2.7 min.", "r²SCAN+U single point, 5 runs (24 atoms, 32 k-points, spin-polarised, light settings): 8 to 24 s each on 16 vCPUs (Intel Xeon), summing to 81 s.", "r²SCAN+U relaxation, 2 runs (12 atoms, spin-polarised): 10 s (75 k-points, 3 steps) and 11 s (90 k-points, 6 steps) on 16 vCPUs (Intel Xeon).", "r²SCAN+U single point with band energies, 3 runs (12 atoms, 192 k-points, spin-polarised): from 15 s (bands at 10 k-points) to 33 s (bands at 51 k-points) on 16 vCPUs (Intel Xeon), summing to 73 s.", "Together these used 58 vCPU-minutes."]}}